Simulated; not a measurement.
{"material": "amorphous Si₆₉Zr₂₄B₇ oxide", "nominal_atomic_percent": {"B": 2.36, "O": 66.27, "Si": 23.27, "Zr": 8.09}, "how_its_cells_were_made": "The learned potential PET-MAD-S 1.6 cooled 6 melts of about 99 atoms (starting temperature 4100 to 4500 K) at 110 to 120 K/ps, with its pressure corrected to DFT's, to 45% of their starting temperature, and then to 300 K in a few ps. VASP, in r²SCAN+rVV10 without spin, then relaxed each glass's atoms and volume at 0 K. Springs kept the hot anions from pairing. So fast a quench leaves more disorder than a real glass has, and the composition may really crystallise or unmix.", "cell": "Number 1 of 6. One cell's values scatter about the glass's.", "atoms_in_the_cell": {"B": 2, "O": 65, "Si": 23, "Zr": 8}, "structure": {"method": "A learned potential's quench, last relaxed in r²SCAN+rVV10 by our DFT code.", "cubic_cell_side_angstrom": 11.321, "positions_angstrom": {"B": [[2.74, 1.62, 5.66], [10.59, 2.32, 2.85]], "O": [[10.68, 8.05, 10.36], [3.25, 1.93, 4.44], [8.53, 10.41, 0.13], [2.99, 3.99, 10.16], [7.53, 1.24, 6.18], [0.68, 7.73, 8.08], [6.55, 2.72, 4.22], [0.94, 6.23, 5.26], [4.36, 9.47, 2.42], [3.02, 9.06, 9.33], [3.58, 10.88, 11.22], [9.85, 5.97, 6.45], [8.39, 1.69, 0.37], [0.7, 10.54, 9.51], [11.12, 7.83, 2.7], [6.5, 8.31, 8.87], [4.95, 8.73, 11.04], [2.16, 2.73, 1.07], [3.34, 5.52, 7.48], [7.84, 4.38, 5.86], [7.91, 10.38, 4.91], [10.71, 2.45, 1.51], [4.23, 0.77, 2.14], [3.33, 0.76, 6.54], [4.29, 1.99, 11.1], [1.55, 2.18, 6.04], [2.38, 8.68, 0.58], [2.19, 10.62, 3.2], [9.4, 2.23, 3.48], [6.4, 5.27, 3.79], [0.43, 10.54, 6.77], [5.41, 7.0, 6.75], [1.87, 1.64, 10.01], [6.95, 4.98, 1.21], [7.65, 6.23, 7.79], [5.23, 4.42, 5.95], [4.54, 10.81, 4.58], [10.11, 5.69, 3.83], [8.89, 8.0, 4.08], [9.32, 10.98, 7.75], [1.67, 6.62, 10.21], [8.99, 4.14, 8.28], [8.91, 6.7, 1.72], [6.28, 8.28, 4.22], [10.85, 5.62, 9.24], [7.56, 0.23, 2.43], [3.15, 9.45, 6.43], [2.42, 7.53, 3.35], [5.49, 10.58, 7.05], [10.2, 3.32, 10.45], [11.27, 10.14, 1.25], [8.69, 5.39, 10.68], [2.22, 4.78, 3.47], [3.69, 6.36, 5.0], [11.25, 1.39, 8.23], [7.58, 8.52, 6.47], [6.15, 0.25, 0.25], [10.96, 3.88, 5.56], [7.13, 7.36, 11.28], [5.05, 6.37, 9.91], [0.43, 2.29, 3.63], [10.7, 0.86, 10.75], [10.41, 1.26, 5.78], [4.95, 6.46, 2.01], [4.72, 3.84, 2.26]], "Si": [[9.77, 7.08, 3.04], [3.44, 9.3, 10.86], [0.16, 2.39, 5.26], [8.6, 5.14, 7.07], [9.92, 2.13, 0.15], [10.82, 5.45, 5.26], [0.57, 0.85, 9.59], [10.66, 0.33, 7.13], [3.79, 10.83, 3.13], [7.69, 8.76, 4.8], [4.62, 0.61, 0.52], [5.91, 7.68, 10.29], [4.43, 5.77, 6.35], [2.8, 2.6, 10.93], [7.94, 6.11, 0.58], [7.67, 0.27, 0.83], [6.75, 7.51, 7.48], [2.19, 6.18, 4.24], [5.75, 5.07, 2.29], [4.14, 10.7, 6.17], [0.28, 7.04, 9.5], [9.67, 4.63, 9.67], [6.52, 4.13, 4.96]], "Zr": [[4.59, 7.79, 3.36], [7.85, 1.22, 4.16], [3.0, 3.07, 2.82], [10.4, 9.94, 10.92], [1.33, 9.06, 2.2], [7.47, 10.85, 6.92], [1.69, 9.4, 7.84], [3.24, 5.74, 9.45]]}}, "density": {"method": "The volume that VASP's r²SCAN+rVV10 gave after the learned potential's quench.", "known_error": "It was 4% from the measured density (root mean square) in 45 oxide glasses and dense films.", "g_per_cm3": 2.79}, "thermal_conductivity": {"method": "Calculated by the harmonic theory of Allen and Feldman, in r²SCAN+rVV10 without spin, by our plane-wave PAW DFT code. That relaxed the cell's atoms again at its volume, to 0.003 eV/Å, and found its force constants by perturbation theory, at 500 eV and Γ. They were interpolated to 4×4×4 wavevectors, with the long-ranged forces of the Born charges. A mode's diffusivity sums its couplings to the others by the heat flux, and we gave that sum's delta function a Gaussian's standard deviation of 1.4 meV, which is four spacings of the lower half of the modes. The modes have Bose–Einstein statistics, and the structure is frozen at every temperature. Anharmonicity, the long free paths of sound waves, any electrons' heat and a film's interfaces are left out.", "known_error": "It usually reads low, and it failed its check on films. For about 55 bulk oxide glasses at room temperature, it gave a median 0.8 of the measured value, and 0.65 to 1.1 for eight in ten. About a quarter of those were measured as diffusivities, which we multiplied by our own heat capacities. For 19 oxide and nitride films the median was 0.8 too, but that range was 0.5 to 1.6, and it predicted the changes between one laboratory's films no better than assuming none. In–Zn and In–Ga–Zn oxides read 0.45 to 0.75, and no oxide of Hf or Zr could be checked. Other temperatures are nearly unchecked, and the cold values can be much lower still, as Si₃N₄'s was at 100 K.", "at_300_k_w_per_m_k": 0.715, "along_x_y_and_z_at_300_k_w_per_m_k": [0.797, 0.599, 0.749], "by_temperature_w_per_m_k": {"100 K": 0.405, "150 K": 0.529, "200 K": 0.611, "250 K": 0.67, "300 K": 0.715, "400 K": 0.78, "500 K": 0.821, "600 K": 0.849}}, "dielectric_response": {"method": "Perturbation theory in r²SCAN+rVV10 by our DFT code, on a shifted 2×2×2 mesh, with the ions' part from the harmonic modes at Γ. One soft mode can dominate that part in a cell.", "known_error": "These weren't themselves checked against measurements. In 356 oxide cells both constants were a median 2% above those of a method in VASP, whose static constant erred by about 25% against measured oxides. That one was 1.6 to 1.8 times too high for five of nine films with much La or Zr, and only 0.4 to 0.6 of the four highest measured constants, those of Nb₂O₅, SrTa₂O₆, LaLuO₃ and a bismuth borate.", "electronic_dielectric_constant": 2.53, "static_dielectric_constant": 5.98, "mean_born_charges_e": {"B": 2.35, "O": -1.8, "Si": 3.41, "Zr": 4.27}}, "run_times": ["r²SCAN+rVV10 relaxation, perturbation theory with a field and Allen–Feldman sums in our DFT code (98 atoms): 676 s on 16 vCPUs (AMD EPYC)."]}